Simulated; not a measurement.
{"material": "Ru(0001) on Bi₂O₃(−101) (bismite structure)", "family": "metal films on oxides and halides", "design": {"metal": "Ru(0001)", "substrate": "Bi2O3(-101)"}, "interface": "Ru(0001) on Bi₂O₃(−101) (bismite structure)", "metal_structure": "hcp", "model": "A clean film on a clean face, at 0 K. It is strained to a common cell with at least six of its atoms to a layer, and never to a smaller one or a multiple of that, even where the two lattices match, so it usually meets the face at many different sites. The work of adhesion is the work to part them, or twice the metal's surface energy if that is less. The contact angle follows from it by the Young–Dupré equation.", "method": "r²SCAN+rVV10 with PAW at 450 eV, in the DFT code. The learned potential PET-MAD searched for the face's reconstruction and the film's placing, and DFT relaxed the lowest that it found, with the ceramic's lower half held and the film's outer layers rigid. There is no dipole correction. Each material's crystal and surface energy, and an insulator's band edges, were calculated once beforehand, and aren't among this design's timed runs.", "check_against_measurements": {"summary": "The work of adhesion was compared with published wetting, mostly read at second hand (Harding 1970, Ogino 1973, Li 1992, Gladkikh 2015, and others). Nearly all is of liquid drops, whose works were divided by 0.78, the median ratio of the liquids' measured tensions to the calculated surface energies. On 46 pairs, changes were 0.73 J/m² off, against 0.84 for predicting none, but changes of substrate alone were no better than predicting none, and Fe, Co and Ni on silica came out about 1 J/m² too low. So the least change is supported only for a change of metal. A single contact angle, fitted to all pairs, does better, at 0.60. Pairs that reacted in the laboratory were left out, though some are allowed here, such as Ti on MgO. The angle was not scored, and the height and the barrier are unchecked. Three pairs that were found later, on Y₂O₃ and BaTiO₃, were missed by 0.4 to 0.6 J/m², and leave those figures nearly as they are. Only 16 of the listed crystals were compared, so the rest are unchecked, as are films of Sb, Bi and compounds.", "properties": {"work of adhesion": {"bar": "missed, with an error in a change of 0.73 J/m² where at most 0.45 was allowed, and 73% of signs right where 80% were needed", "least_change_taken_as_resolved": "0.8 J/m²"}}, "failed": {"a work of adhesion's change between two substrates": "an error in a change of 0.68 J/m², against a bar of 0.45 and 0.60 for predicting no change"}}, "known_limit": "The work to part is the strained film's, while the metal's surface energy is the unstrained one. The contact angle, the cap on the work of adhesion and any interface energy therefore mix the two, and may be biased where the strain changes the film's area by over 5%, as it does in this cell. The size of that bias wasn't calculated.", "warnings": ["There is no spin–orbit coupling, which weakens the bonds of metallic bismuth, and lowers the conduction edge of a compound of lead or bismuth."], "work_of_adhesion_J_per_m2": 1.48, "work_to_part_J_per_m2": 1.48, "work_to_part_before_sides_relax_J_per_m2": 2.43, "work_to_part_by_PET_MAD_J_per_m2": 0.94, "given_back_as_sides_relax_J_per_m2": {"film": 0.07, "ceramic": 0.88}, "contact_angle_degrees": 123, "metal_surface_energy_J_per_m2": 3.24, "ceramic_surface_energy_mean_of_both_faces_J_per_m2": 0.58, "first_layer_above_highest_ceramic_atom_angstrom": 1.96, "first_layer_to_nearest_ceramic_atom": {"Ru–O": {"least_angstrom": 2.0, "mean_angstrom": 2.88, "film_atoms": 18, "film_atoms_near_the_least": 6, "near_means_within_angstrom": 0.35}, "Ru–Bi": {"least_angstrom": 2.65, "mean_angstrom": 3.02, "film_atoms": 18, "film_atoms_near_the_least": 7, "near_means_within_angstrom": 0.35}}, "in_the_top_angstrom_of_a_cell_of_the_bare_face": "4 Bi and 5 O", "area_angstrom2": 121.0, "film_principal_strains": [0.0697, -0.0011], "angle_as_laid_between_film_shortest_in_plane_bond_and_face_shortest_repeat_degrees": 28.3, "k_mesh": [3, 2, 1], "electron_barrier_with_HSE06_edges_eV": 1.27, "ceramic_HSE06_gap_on_its_mesh_eV": 3.32, "barrier_range_over_the_middle_atoms_eV": 0.76, "barrier_definition": "The bulk's HSE06 conduction edge, lined up on the electrostatic potential at the slab's middle atoms, less the slab's r²SCAN+rVV10 Fermi level. The range is the span of those atoms' line-ups. That span is between single sites of a thin, relaxed slab, and isn't the mean's error. In 173 test designs the innermost atoms alone moved the mean by at most about 0.25 eV.", "bulk_HSE06_and_r2SCAN_edges_seconds_on_16_CPUs": 382, "crystals": ["Bi₂O₃ is indexed in P21/c, with a = 5.855 Å, b = 8.078 Å, c = 7.450 Å, β = 112.7°, as DFT relaxed it. It started from the Crystallography Open Database's entry 1526458, which PET-MAD relaxed first."], "structure_relaxed_by_PET_MAD": {"cell_angstrom": [[0.0, 8.078, 0.0], [-14.983, 0.0, 0.0], [0.0, 0.0, 28.613]], "elements": ["O", "O", "O", "O", "Bi", "Bi", "Bi", "Bi", "O", "O", "O", "O", "Bi", "Bi", "Bi", "Bi", "O", "O", "O", "O", "O", "O", "O", "O", "Bi", "Bi", "Bi", "Bi", "O", "O", "O", "O", "Bi", "Bi", "Bi", "Bi", "O", "O", "O", "O", "O", "O", "O", "O", "Bi", "Bi", "Bi", "Bi", "O", "O", "O", "O", "Bi", "Bi", "Bi", "Bi", "O", "O", "O", "O", "O", "O", "O", "O", "Bi", "Bi", "Bi", "Bi", "O", "O", "O", "O", "Bi", "Bi", "Bi", "Bi", "O", "O", "O", "O", "Ru", "Ru", "Ru", "Ru", "Ru", "Ru", "Ru", "Ru", "Ru", "Ru", "Ru", "Ru", "Ru", "Ru", "Ru", "Ru", "Ru", "Ru", "Ru", "Ru", "Ru", "Ru", "Ru", "Ru", "Ru", "Ru", "Ru", "Ru", "Ru", "Ru", "Ru", "Ru", "Ru", "Ru", "Ru", "Ru", "Ru", "Ru", "Ru", "Ru", "Ru", "Ru", "Ru", "Ru", "Ru", "Ru", "Ru", "Ru", "Ru", "Ru", "Ru", "Ru", "Ru", "Ru", "Ru", "Ru", "Ru", "Ru", "Ru", "Ru", "Ru", "Ru", "Ru", "Ru", "Ru", "Ru", "Ru", "Ru", "Ru", "Ru", "Ru", "Ru"], "positions_angstrom": [[-3.788, 2.321, 5.659], [-11.28, 2.321, 5.659], [-0.825, 3.661, 6.012], [-8.316, 3.661, 6.012], [-6.214, 2.805, 5.5], [-13.706, 2.805, 5.5], [-3.114, 0.269, 5.749], [-10.606, 0.269, 5.749], [-5.379, 4.674, 5.866], [-12.871, 4.674, 5.866], [-0.854, 0.761, 6.08], [-8.346, 0.761, 6.08], [-2.949, 4.333, 5.652], [-10.44, 4.333, 5.652], [-7.282, 6.964, 5.895], [-14.774, 6.964, 5.895], [-5.329, 7.916, 6.366], [-12.821, 7.916, 6.366], [-1.972, 6.319, 6.51], [-9.464, 6.319, 6.51], [-6.381, 2.402, 7.571], [-13.873, 2.402, 7.571], [-3.147, 0.461, 7.842], [-10.638, 0.461, 7.842], [-1.123, 2.328, 7.797], [-8.614, 2.328, 7.797], [-5.659, 4.733, 8.411], [-13.15, 4.733, 8.411], [-7.144, 6.73, 7.961], [-14.635, 6.73, 7.961], [-2.994, 4.21, 7.813], [-10.485, 4.21, 7.813], [-5.216, 0.233, 8.463], [-12.707, 0.233, 8.463], [-1.9, 5.94, 8.602], [-9.391, 5.94, 8.602], [-0.283, 4.432, 9.211], [-7.775, 4.432, 9.211], [-4.551, 6.463, 9.43], [-12.043, 6.463, 9.43], [-1.318, 1.977, 10.592], [-8.829, 2.061, 10.7], [-5.383, 4.028, 10.564], [-12.901, 4.152, 10.643], [-3.492, 2.312, 10.982], [-11.047, 2.518, 11.036], [-0.33, 8.151, 11.468], [-7.898, 8.178, 11.567], [-2.719, 4.264, 11.23], [-10.252, 4.489, 11.184], [-6.378, 1.802, 11.917], [-13.765, 1.805, 11.82], [-0.058, 3.732, 11.318], [-7.513, 3.736, 11.336], [-4.307, 5.752, 11.608], [-11.86, 5.939, 11.621], [-2.375, 7.469, 12.092], [-10.013, 7.936, 12.216], [-6.634, 6.185, 12.214], [-14.255, 6.185, 12.235], [-3.456, 1.911, 13.047], [-11.181, 2.428, 13.155], [-0.387, 0.576, 13.558], [-7.733, 0.332, 13.722], [-6.024, 1.677, 14.09], [-13.458, 1.929, 14.031], [-2.652, 3.882, 14.285], [-10.189, 4.4, 14.289], [-4.907, 7.3, 14.662], [-12.348, 8.186, 14.592], [0.066, 4.112, 14.697], [-7.476, 3.161, 14.698], [-2.524, 8.13, 14.098], [-10.05, 8.643, 14.205], [-6.392, 5.78, 14.309], [-14.041, 6.081, 14.364], [-4.784, 4.464, 13.681], [-12.232, 5.023, 13.77], [-2.137, 5.992, 14.756], [-9.831, 6.595, 14.846], [-19.854, 12.358, 16.798], [-19.886, 9.716, 16.841], [-17.422, 11.012, 16.851], [-14.92, 12.278, 16.737], [-19.878, 7.05, 16.739], [-17.391, 8.397, 16.874], [-14.918, 9.63, 16.852], [-12.368, 11.002, 16.844], [-9.959, 12.294, 16.933], [-17.359, 5.702, 16.745], [-14.892, 7.003, 16.866], [-12.418, 8.294, 16.719], [-9.928, 9.651, 16.819], [-22.437, 11.06, 16.712], [-12.369, 5.567, 16.848], [-9.903, 6.866, 16.831], [-22.393, 8.33, 16.845], [-22.38, 5.673, 16.87], [-20.818, 11.028, 18.831], [-20.763, 8.317, 18.845], [-18.298, 9.674, 18.899], [-15.755, 11.01, 18.869], [-20.718, 5.643, 18.835], [-18.289, 6.972, 18.836], [-15.784, 8.313, 18.893], [-13.258, 9.639, 18.838], [-10.808, 10.962, 18.902], [-18.264, 12.394, 18.843], [-15.796, 5.589, 18.831], [-13.24, 6.974, 18.843], [-10.807, 8.286, 18.827], [-23.253, 9.695, 18.838], [-13.333, 12.344, 18.849], [-10.794, 5.623, 18.91], [-23.303, 6.981, 18.877], [-23.221, 12.349, 18.877], [-19.92, 12.354, 20.985], [-19.92, 9.661, 20.985], [-17.423, 11.007, 20.985], [-14.926, 12.354, 20.985], [-19.92, 6.968, 20.985], [-17.423, 8.314, 20.985], [-14.926, 9.661, 20.985], [-12.429, 11.007, 20.985], [-9.932, 12.354, 20.985], [-17.423, 5.622, 20.985], [-14.926, 6.968, 20.985], [-12.429, 8.314, 20.985], [-9.932, 9.661, 20.985], [-22.418, 11.007, 20.985], [-12.429, 5.622, 20.985], [-9.932, 6.968, 20.985], [-22.418, 8.314, 20.985], [-22.418, 5.622, 20.985], [-20.753, 11.007, 23.113], [-20.753, 8.314, 23.113], [-18.256, 9.661, 23.113], [-15.758, 11.007, 23.113], [-20.753, 5.622, 23.113], [-18.256, 6.968, 23.113], [-15.758, 8.314, 23.113], [-13.261, 9.661, 23.113], [-10.764, 11.007, 23.113], [-18.256, 12.354, 23.113], [-15.758, 5.622, 23.113], [-13.261, 6.968, 23.113], [-10.764, 8.314, 23.113], [-23.25, 9.661, 23.113], [-13.261, 12.354, 23.113], [-10.764, 5.622, 23.113], [-23.25, 6.968, 23.113], [-23.25, 12.354, 23.113]]}, "structure_relaxed_by_DFT": {"cell_angstrom": [[0.0, 8.078, 0.0], [-14.983, 0.0, 0.0], [0.0, 0.0, 28.613]], "elements": ["O", "O", "O", "O", "Bi", "Bi", "Bi", "Bi", "O", "O", "O", "O", "Bi", "Bi", "Bi", "Bi", "O", "O", "O", "O", "O", "O", "O", "O", "Bi", "Bi", "Bi", "Bi", "O", "O", "O", "O", "Bi", "Bi", "Bi", "Bi", "O", "O", "O", "O", "O", "O", "O", "O", "Bi", "Bi", "Bi", "Bi", "O", "O", "O", "O", "Bi", "Bi", "Bi", "Bi", "O", "O", "O", "O", "O", "O", "O", "O", "Bi", "Bi", "Bi", "Bi", "O", "O", "O", "O", "Bi", "Bi", "Bi", "Bi", "O", "O", "O", "O", "Ru", "Ru", "Ru", "Ru", "Ru", "Ru", "Ru", "Ru", "Ru", "Ru", "Ru", "Ru", "Ru", "Ru", "Ru", "Ru", "Ru", "Ru", "Ru", "Ru", "Ru", "Ru", "Ru", "Ru", "Ru", "Ru", "Ru", "Ru", "Ru", "Ru", "Ru", "Ru", "Ru", "Ru", "Ru", "Ru", "Ru", "Ru", "Ru", "Ru", "Ru", "Ru", "Ru", "Ru", "Ru", "Ru", "Ru", "Ru", "Ru", "Ru", "Ru", "Ru", "Ru", "Ru", "Ru", "Ru", "Ru", "Ru", "Ru", "Ru", "Ru", "Ru", "Ru", "Ru", "Ru", "Ru", "Ru", "Ru", "Ru", "Ru", "Ru", "Ru"], "positions_angstrom": [[-3.788, 2.321, 5.659], [-11.28, 2.321, 5.659], [-0.825, 3.661, 6.012], [-8.316, 3.661, 6.012], [-6.214, 2.805, 5.5], [-13.706, 2.805, 5.5], [-3.114, 0.269, 5.749], [-10.606, 0.269, 5.749], [-5.379, 4.674, 5.866], [-12.871, 4.674, 5.866], [-0.854, 0.761, 6.08], [-8.346, 0.761, 6.08], [-2.949, 4.333, 5.652], [-10.44, 4.333, 5.652], [-7.282, 6.964, 5.895], [-14.774, 6.964, 5.895], [-5.329, 7.916, 6.366], [-12.821, 7.916, 6.366], [-1.972, 6.319, 6.51], [-9.464, 6.319, 6.51], [-6.381, 2.402, 7.571], [-13.873, 2.402, 7.571], [-3.147, 0.461, 7.842], [-10.638, 0.461, 7.842], [-1.123, 2.328, 7.797], [-8.614, 2.328, 7.797], [-5.659, 4.733, 8.411], [-13.15, 4.733, 8.411], [-7.144, 6.73, 7.961], [-14.635, 6.73, 7.961], [-2.994, 4.21, 7.813], [-10.485, 4.21, 7.813], [-5.216, 0.233, 8.463], [-12.707, 0.233, 8.463], [-1.9, 5.94, 8.602], [-9.391, 5.94, 8.602], [-0.283, 4.432, 9.211], [-7.775, 4.432, 9.211], [-4.551, 6.463, 9.43], [-12.043, 6.463, 9.43], [-1.299, 1.971, 10.539], [-8.787, 2.045, 10.602], [-5.4, 4.018, 10.547], [-12.892, 4.142, 10.616], [-3.458, 2.295, 10.926], [-10.986, 2.485, 10.991], [-0.29, 8.132, 11.433], [-7.842, 8.156, 11.604], [-2.73, 4.261, 11.109], [-10.231, 4.476, 11.033], [-6.385, 1.803, 11.903], [-13.753, 1.804, 11.756], [-0.026, 3.708, 11.313], [-7.533, 3.726, 11.326], [-4.294, 5.703, 11.611], [-11.829, 5.899, 11.61], [-2.328, 7.433, 12.032], [-9.965, 7.994, 12.175], [-6.64, 6.14, 12.218], [-14.203, 6.177, 12.183], [-3.406, 1.89, 12.976], [-11.05, 2.468, 13.094], [-0.364, 0.589, 13.512], [-7.678, 0.342, 13.763], [-5.993, 1.735, 14.075], [-13.524, 1.896, 14.016], [-2.492, 3.84, 14.212], [-10.078, 4.437, 14.21], [-4.852, 7.303, 14.549], [-12.319, 8.181, 14.486], [0.027, 4.078, 14.586], [-7.448, 3.217, 14.618], [-2.572, 8.077, 14.042], [-10.094, 8.68, 14.175], [-6.344, 5.768, 14.298], [-14.024, 6.022, 14.325], [-4.762, 4.441, 13.662], [-12.21, 4.982, 13.748], [-2.145, 5.964, 14.707], [-9.884, 6.631, 14.794], [-19.83, 12.334, 16.738], [-19.906, 9.699, 16.768], [-17.45, 11.007, 16.772], [-14.926, 12.275, 16.698], [-19.857, 7.049, 16.686], [-17.385, 8.394, 16.815], [-14.957, 9.604, 16.763], [-12.378, 10.986, 16.776], [-9.993, 12.274, 16.849], [-17.361, 5.695, 16.702], [-14.908, 6.98, 16.806], [-12.431, 8.288, 16.66], [-9.937, 9.654, 16.782], [-22.438, 11.054, 16.663], [-12.328, 5.547, 16.769], [-9.898, 6.877, 16.776], [-22.398, 8.302, 16.747], [-22.406, 5.644, 16.806], [-20.81, 11.022, 18.735], [-20.775, 8.298, 18.747], [-18.295, 9.682, 18.795], [-15.776, 10.998, 18.779], [-20.724, 5.633, 18.746], [-18.292, 6.966, 18.766], [-15.772, 8.314, 18.786], [-13.293, 9.634, 18.748], [-10.818, 10.97, 18.811], [-18.261, 12.376, 18.774], [-15.806, 5.586, 18.752], [-13.25, 6.956, 18.739], [-10.808, 8.279, 18.759], [-23.238, 9.675, 18.746], [-13.304, 12.334, 18.746], [-10.786, 5.618, 18.814], [-23.299, 6.98, 18.772], [-23.259, 12.331, 18.79], [-19.926, 12.348, 20.839], [-19.926, 9.656, 20.839], [-17.429, 11.002, 20.839], [-14.931, 12.348, 20.839], [-19.926, 6.963, 20.839], [-17.429, 8.309, 20.839], [-14.931, 9.656, 20.839], [-12.434, 11.002, 20.839], [-9.937, 12.348, 20.839], [-17.429, 5.616, 20.839], [-14.931, 6.963, 20.839], [-12.434, 8.309, 20.839], [-9.937, 9.656, 20.839], [-22.423, 11.002, 20.839], [-12.434, 5.616, 20.839], [-9.937, 6.963, 20.839], [-22.423, 8.309, 20.839], [-22.423, 5.616, 20.839], [-20.758, 11.002, 22.966], [-20.758, 8.309, 22.966], [-18.261, 9.656, 22.966], [-15.764, 11.002, 22.966], [-20.758, 5.616, 22.966], [-18.261, 6.963, 22.966], [-15.764, 8.309, 22.966], [-13.267, 9.656, 22.966], [-10.769, 11.002, 22.966], [-18.261, 12.348, 22.966], [-15.764, 5.616, 22.966], [-13.267, 6.963, 22.966], [-10.769, 8.309, 22.966], [-23.255, 9.656, 22.966], [-13.267, 12.348, 22.966], [-10.769, 5.616, 22.966], [-23.255, 6.963, 22.966], [-23.255, 12.348, 22.966]]}, "notes_on_the_results": {"warnings": ["The ceramic's top, from which the height is taken, is at its highest O, and 0.73 Å above the bare face's. Of the atoms in its outer 1 Å, 10 of 12 O have risen by 0.11 to 0.98 Å, 7 of 8 Bi have risen by 0.22 to 0.31 Å and 1 of 12 O has sunk by 0.18 Å. The rest have kept their heights within 0.1 Å.", "The ceramic itself would cleave for less than the work of adhesion, at 1.16 J/m²."]}, "run_times": ["search of a film's placings with PET-MAD (152 atoms): 217 s on 16 vCPUs (AMD EPYC).", "r²SCAN+rVV10 relaxation of a slab, 6 runs (72 to 152 atoms): 49 to 1,035 s each on 16 vCPUs (AMD EPYC, Intel Xeon).", "r²SCAN+rVV10 levels of a slab (152 atoms): 161 s on 16 vCPUs (AMD EPYC)."]}